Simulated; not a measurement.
{"formula": "CrN", "space_group": "Pmmn", "property": "relaxed structure and ground state", "method": {"name": "revPBE", "program": "dft", "in_general": "The crystal is relaxed with density functional theory in a plane-wave PAW code, using revPBE, a GGA functional, with spin. DFT starts from a learned potential's guess (PET-MAD or PET-OMat) where that lies near the starting structure, and from the starting structure too where the guess goes far. A few collinear magnetic orders are tried wherever a moment survives, and the relaxation keeps the starting symmetry unless such an order lowers it. All this is at 0 K, for perfectly ordered crystals, without zero-point energy, spin–orbit coupling, a Hubbard U or long-range dispersion forces."}, "values": {"volume_Å3_per_atom": 8.94, "density_g_per_cm3": 6.13, "formation_energy_eV_per_atom": -0.358, "band_gap_eV": 0.0, "magnetic_order": "antiferromagnetic", "net_spin_moment_μB_per_formula_unit": 0.0, "largest_atomic_spin_moment_μB": 2.13}, "structure": {"origin_choice": 2, "cell": {"a": 3.011, "b": 4.123, "c": 2.879}, "sites": [["Cr", "2a", 0.25, 0.25, 0.2088], ["N", "2b", 0.25, 0.75, 0.2832]], "relaxed_in": "revPBE", "starting_structure": "a measured one from the Crystallography Open Database", "before_relaxation": {"space_group": "Fm-3m", "cell": {"a": 4.148}, "sites": [["Cr", "4a", 0, 0, 0], ["N", "4b", 0.5, 0.5, 0.5]]}}, "measured": ["Measured at an unlisted temperature, in space group Fm-3m: a = 4.148 Å (Nolze et al., Mineralogical Magazine, 2006; COD 9016422). The relaxed volume is 0.2% larger. The relaxed crystal is less symmetric than the measured one: its cell's shape differs by strains of up to 2.6%, and its atoms are displaced by up to 0.12 Å. The measured crystal has half as many atoms in its primitive cell."], "notes_on_the_results": {"notes": ["Relaxed CrN: space group Pmmn, 4 atoms in the primitive cell, 8.94 Å³ per atom, 6.13 g/cm³", "The crystal began in space group Fm-3m with 2 atoms in the primitive cell, and lost some of that symmetry.", "Neighbours: Cr has 6 N (4 at 2.07 and 2 at 2.10 Å) and 12 Cr at 2.82 to 3.05 Å [CrN₆ octahedron, angles 86 to 94°]. N has 6 Cr (4 at 2.07 and 2 at 2.10 Å).", "Formation energy: −0.358 eV per atom, from antiferromagnetic bcc Cr (space group Im-3m) and N₂ molecules.", "Magnetism: antiferromagnetic, with no net moment. Spins are opposed in all of the Cr–Cr pairs at 2.82 Å and in all at 2.88 Å. The spins form (001) layers 1.2 to 1.7 Å apart, two up and two down. In the usual cubic axes of the undistorted crystal, they are (110) layers. The pairs that N bridges at over 140° are Cr–N–Cr at 4.12 Å (168°), all parallel; and Cr–N–Cr at 4.17 Å (179°), all opposed. The moments within atomic spheres, whose radii are about 0.4 of each atom's shortest bond and so grow with it, are Cr ±2.13 μB.", "This is the lowest state found from 17 collinear starts. On the structure relaxed from parallel spins, rougher runs with fewer k-points give the states these energies in meV per Cr, by the share of Cr–Cr pairs that are opposed: 2/3 at 2.96 Å and 1/3 at 4.18 Å, −225; 7/12 at 2.96 Å and half at 4.18 Å, −198; this order (half at 2.96 Å and 2/3 at 4.18 Å), −191; half at 2.96 Å and all at 4.18 Å, −191; parallel, 0. With each relaxed and with the full k-points, this state lies 277 meV per Cr below parallel spins. The order that is lowest in the list was relaxed too, and ended clearly higher. The list leaves out further states, from −187 up.", "By our own fit to the orders' energies, the Cr–Cr pairs at 2.96 Å favour opposed spins, yet this order has half of them parallel. So a non-collinear order, which this search leaves out, is likely to be lower on the undistorted crystal, although this order's distortion can make up for that.", "Band gap (revPBE): none, as the valence and conduction bands overlap, by at least 0.32 eV. The density of states at the Fermi level, averaged over about 0.1 eV, is 0.14 per eV per atom."]}, "run_times": {"this_calculation": ["revPBE single point, 22 runs: from 1 s (2 atoms, 8×8×8 k-mesh, spin-polarised) to 32 s (8 atoms, 864 k-points, spin-polarised, light settings) on 4 vCPUs (Intel Xeon), summing to 2.4 min.", "revPBE single point, 3 runs (8 atoms, spin-polarised): from 5 s (1,024 k-points, light settings) to 22 s (3,456 k-points) on 16 vCPUs (Intel Xeon), summing to 38 s.", "revPBE relaxation, 4 runs (spin-polarised): from 13 s (2 atoms, 17×17×17 k-mesh, 6 steps) to 63 s (8 atoms, 600 k-points, 5 steps) on 4 vCPUs (Intel Xeon), summing to 2.2 min.", "revPBE relaxation, 4 runs (spin-polarised): from 14 s (8 atoms, 675 k-points, 7 steps) to 41 s (8 atoms, 500 k-points, 12 steps) on 16 vCPUs (Intel Xeon), summing to 1.7 min.", "revPBE single point with band energies, 4 runs (8 atoms, 3,456 k-points, spin-polarised): from 25 s (bands at 34 k-points) to 1.9 min (bands at 803 k-points) on 16 vCPUs (Intel Xeon), summing to 3.5 min.", "Together these used 1.9 vCPU-hours."]}}